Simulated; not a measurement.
{"formula": "Co3Ni2Ir3", "space_group": "C2/m", "property": "electric field gradients and quadrupole couplings", "method": {"name": "r²SCAN", "program": "our DFT code", "known_error": "These runs use our DFT code's usual PAW data, as the ground state did."}, "notes": ["The gradients are for atoms at rest. Vzz is the tensor's principal value of largest size. A coupling is the size of eQVzz/h, for the isotope's tabulated quadrupole moment Q (Stone, IAEA, INDC(NDS)-0833, 2021). A site's number counts its element's sites in the structure's order.", "Spin–orbit coupling is left out, which can move the gradients at and beside Ir. In our tests it moved some heavy elements' by next to nothing, and Bi's in Bi₂Se₃ by over half.", "The gradients are those of the magnetic state, whose order, uneven filling of the orbitals or slight distortion can give a site a gradient or an asymmetry that the structure's symmetry forbids. Where it makes a site's atoms differ, the largest is given. An NQR line leaves out the hyperfine field of that order, which would split it.", "The remaining notes are on the crystal's structure and ground state.", "r²SCAN puts the magnetic metals Cr, Fe and Co too low in energy beside many of their compounds, so one that has been made can seem unstable, most of all where that element is among its competing phases.", "r²SCAN can give a metal moments that are too large, or that the real one lacks, and can choose the wrong order."], "caution": "Some of these results are doubtful; see the notes after them.", "values": {"sites": {"Co1": {"Vzz_1e21_V_per_m2": -1.88, "asymmetry": 0.05, "isotope": "59Co", "quadrupole_coupling_size_MHz": 19.1, "highest_NQR_line_MHz": 4.09}, "Co2": {"Vzz_1e21_V_per_m2": 2.38, "asymmetry": 0.93, "isotope": "59Co", "quadrupole_coupling_size_MHz": 24.2, "highest_NQR_line_MHz": 4.7}, "Ni": {"Vzz_1e21_V_per_m2": 1.14, "asymmetry": 0.04, "isotope": "61Ni", "quadrupole_coupling_size_MHz": 4.48, "highest_NQR_line_MHz": 2.24}, "Ir1": {"Vzz_1e21_V_per_m2": 4.37, "asymmetry": 0.34, "Vzz_axis": "at 55° to its shortest bond (to Co)", "isotope": "191Ir", "quadrupole_coupling_size_MHz": 86.2, "highest_NQR_line_MHz": 43.9}, "Ir2": {"Vzz_1e21_V_per_m2": -4.53, "asymmetry": 0.79, "Vzz_axis": "along b (towards a neighbouring Ir)", "isotope": "191Ir", "quadrupole_coupling_size_MHz": 89.3, "highest_NQR_line_MHz": 49.0}}}, "structure": {"cell": {"a": 16.887, "b": 2.634, "c": 4.432, "beta": 93.43}, "sites": [["Co", "2a", 0, 0, 0], ["Co", "4i", 0.1279, 0, 0.3728], ["Ni", "4i", 0.2507, 0, 0.7416], ["Ir", "2d", 0, 0.5, 0.5], ["Ir", "4i", 0.3719, 0, 0.1223]], "relaxed_in": "r²SCAN", "starting_structure": "a calculated one from the Alexandria database"}, "ground_state": {"method": "r²SCAN", "program": "our DFT code", "energy_above_hull_meV_per_atom": 84, "magnetic_order": "ferromagnetic"}, "notes_on_the_results": {"notes": ["By Löwdin's projections in our DFT code, Ir1's d orbitals hold 8.03 electrons, and dxy + dx²−y² − (dxz + dyz)/2 − dz² is −0.14, with z along the axis of Vzz; Ir2's d orbitals hold 8.05 electrons, and dxy + dx²−y² − (dxz + dyz)/2 − dz² is +0.10, with z along the axis of Vzz. These counts move charge from anions to cations, so they compare only between sites with like neighbours, and to about 0.03 electron. A positive imbalance makes Vzz more positive, but uneven p orbitals, which aren't counted, often outweigh it.", "The gradient at Ir1 and Ir2 is less sure than the known error says.", "The gradient at Ni is less sure than the known error says. In our repeats of gradients over 0.3 × 10²¹ V/m² that passed our other checks, our DFT code's and VASP's sizes differed by over a quarter at 17 of 48 sites of Ni, against 4% of the sites of most other elements.", "At Co1, Co2 and Ni, a coarser mesh of k-points may change the gradient by up to a quarter, or by 0.04 × 10²¹ V/m² where it is small.", "Where the asymmetry is near 1, Vzz's sign and axis say little."]}, "run_times": {"this_property": ["Our DFT code, r²SCAN single point with electric field gradients (8 atoms, 4,480 k-points, spin-polarised): 2.6 min on 16 vCPUs (Intel Xeon).", "Our DFT code, r²SCAN single point with electric field gradients on a coarser k-mesh as a check (8 atoms, 1,980 k-points, spin-polarised): 3.3 min on 16 vCPUs (Intel Xeon).", "Our DFT code, r²SCAN single point (8 atoms, 960 k-points, spin-polarised): 75 s on 16 vCPUs (AMD EPYC).", "Together these used 1.9 vCPU-hours."]}}